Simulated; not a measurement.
{"material": "amorphous SiO₂/largely crystalline HfO₂ with an oxide layer of Th, at 10.9×10¹⁴ cations/cm²", "family": "thinner and thicker dipole layers between amorphous silica and largely crystalline hafnia", "design": {"dopant": "Th", "codopant": null, "share": 50, "cations": 12}, "added_cations_1e14_per_cm2": {"Th": 10.88}, "method": "Learned potentials made this structure. NEP89 quenched the two films, and PET-MAD relaxed them, and then, with every mass set to 25 u, melted the middle of the stack at 5000 K, held it at 3200 K for 4.5 ps, cooled it to 1400 K in 9 ps and then to 100 K, and relaxed it. r²SCAN at 500 eV (PAW, Γ point, dipole correction) then relaxed it for up to 12 steps, towards 0.12 eV/Å. Atoms tagged 0 stayed where the potentials put them, and those tagged 2 moved as one body. The undoped stacks' and crystalline oxides' values were calculated beforehand in the DFT code, with the same PAW files. A threshold shift is the vacuum step of a blank, which is the same stack with a layer of HfO₂, less this stack's. The blank's layer has as many cations as this one. What HSE06 adds to the blank is taken from a blank with eight. No cell was tested for whether bonds still join the silica to the hafnia.", "check_against_measurements": "At this dose the method failed its check. With La, Al and Y, mean shifts from the blank were 0.37 V off, where predicting no shift gives 0.29, though the three came out in the measured order. From the stack with no layer, which wasn't the check's zero, they were 0.20 V off. The measured values were interpolated or scaled from other doses, and the other elements and quantities are unchecked at this one. No measured shift was compared for Th.", "limits": "There is no silicon channel, gate metal or fixed charge, and the layer was put at the interface by hand. The potentials have no explicit long-range electrostatics. PET-MAD's energies favour large dipoles more than r²SCAN's do, so it probably exaggerates differences between layers. The slab's free faces can set its gap. The melt's height is fixed by an assumed volume for each oxide, which the added thickness mostly repeats.", "note": "This is one small glass. Its step scatters from glass to glass by 0.6 to 1.2 V, depending on the layer, so only the mean of many is a prediction. A state's shares are as the DFT code divides it among the atoms, and another division would give other shares.", "zero_of_the_shifts": "The blank only adds HfO₂ to HfO₂, which should shift nothing, yet its vacuum step lies 0.41 ± 0.05 V from that of the stack with no layer, for an unknown cause. So the zero of these shifts is unsure by about that much, and those from the blank were mostly more negative than the measured ones.", "threshold_shift_of_all_cells_V": {"mean": -0.515, "standard_error": 0.069, "cells": 127, "mean_from_the_stack_with_no_layer": -0.105}, "r2SCAN": {"vacuum_step_hafnia_less_silica_eV": -1.721, "slab_gap_eV": 3.76, "highest_filled_state_shares": {"Si": 0.02, "O": 0.93, "Hf": 0.0, "Th": 0.06}, "lowest_empty_state_shares": {"Si": 0.0, "O": 0.4, "Hf": 0.59, "Th": 0.0}, "threshold_shift_V": 0.198, "largest_force_left_eV_per_angstrom": 0.542, "dopants": {"Th": {"effective_coordination_number": 5.89, "oxygen_bond_angstrom": 2.349, "share_of_its_oxygens_on_Si": 0.4, "share_of_its_oxygens_on_Hf": 0.35}}, "Si_O_Si_bridges": 40, "oxygens_on_one_Si": 16, "O_O_bonds": 0}, "structure_from_the_learned_potentials": {"cell_angstrom": [10.5, 10.5, 31.0], "elements": "Si O O O O O O O O O Si Si O Si O O O O O Si O O Si Si Si O O Si O O O O O Si Si Si Si O O O Si O Si O O Si O Si O O O O O O O Si Si O O Si O Si Si O O Si O O O O O Si Hf Hf O Hf Hf O O O Hf O Hf O O O O O O O O O O O Hf Hf O O O O O O O O O O O Hf O O O Hf O Hf Hf O Hf O O Hf O Hf Hf O O Hf O O Hf O O Hf Hf O Hf O O O Hf O Hf O O Hf O Th O O O O Th Th Th O O Th O O O O O Th O Th O O O O Th O O Th Th O Th O O Th O O", "tags": "010010000000111110100001100110100011110101010110101010110010011000011110111212122212222222211122112221121221121212111212122211122111212111121221111111111111111111111111111111111111", "positions_angstrom": [[1.001, 0.464, 6.168], [0.46, 8.971, 9.922], [0.733, 9.462, 5.541], [10.414, 1.648, 5.826], [5.938, 6.9, 15.836], [9.079, 9.995, 8.505], [3.467, 5.588, 7.38], [7.79, 6.24, 5.18], [2.524, 7.428, 5.555], [0.857, 7.606, 7.493], [3.625, 1.691, 6.631], [9.263, 5.832, 5.762], [0.339, 3.365, 11.049], [7.892, 9.9, 15.58], [9.269, 1.79, 12.453], [5.082, 4.514, 10.499], [5.562, 8.446, 12.307], [1.061, 4.887, 7.729], [5.11, 2.424, 15.553], [0.24, 6.236, 8.122], [2.949, 3.075, 7.118], [9.174, 3.035, 7.859], [0.988, 7.881, 5.89], [6.362, 5.525, 10.386], [1.91, 3.908, 11.071], [4.939, 6.402, 5.232], [7.831, 2.153, 5.802], [2.571, 5.371, 13.707], [0.363, 6.423, 9.744], [4.55, 7.909, 7.312], [4.94, 2.025, 9.917], [6.599, 3.22, 7.859], [0.977, 0.293, 7.774], [2.572, 4.368, 7.992], [9.722, 2.1, 10.934], [0.073, 10.271, 9.058], [0.411, 7.647, 10.9], [7.36, 9.159, 10.385], [10.41, 6.859, 5.17], [8.295, 1.029, 15.711], [3.802, 6.824, 6.347], [8.342, 2.515, 10.163], [9.294, 2.764, 6.236], [7.616, 4.825, 9.53], [5.089, 1.95, 5.964], [6.05, 9.587, 11.296], [2.513, 4.251, 9.599], [7.906, 3.385, 8.836], [1.877, 5.068, 12.224], [3.947, 0.714, 7.865], [6.46, 0.377, 12.166], [9.305, 6.053, 7.387], [0.047, 0.981, 10.141], [6.349, 5.993, 7.342], [3.8, 6.392, 13.647], [4.649, 3.067, 11.121], [7.565, 9.588, 8.836], [6.233, 4.165, 5.405], [1.473, 7.95, 12.085], [6.339, 5.727, 5.735], [6.504, 0.295, 8.61], [4.992, 0.618, 9.134], [3.531, 2.906, 15.498], [2.498, 0.951, 5.72], [7.126, 8.416, 7.816], [6.422, 2.822, 6.272], [9.533, 4.225, 5.51], [7.032, 5.728, 11.833], [5.822, 6.872, 9.605], [5.458, 2.872, 12.48], [4.798, 9.938, 10.241], [5.906, 7.376, 8.047], [1.829, 2.889, 21.696], [8.84, 2.827, 21.733], [5.395, 9.358, 20.005], [8.835, 7.121, 25.401], [5.362, 8.168, 21.684], [1.831, 8.375, 23.817], [5.362, 6.716, 20.187], [1.834, 0.401, 24.012], [3.584, 9.787, 24.301], [5.334, 8.375, 23.819], [7.109, 5.547, 20.313], [0.087, 5.971, 25.825], [3.584, 3.164, 25.772], [8.834, 5.649, 24.015], [0.084, 8.411, 25.774], [5.332, 3.125, 23.816], [7.08, 3.163, 25.771], [7.083, 8.414, 25.776], [3.585, 0.724, 25.825], [0.363, 1.609, 16.473], [0.841, 8.233, 16.629], [7.877, 9.012, 16.957], [3.584, 4.536, 24.301], [0.084, 9.786, 24.303], [0.019, 10.384, 18.407], [3.707, 4.266, 22.126], [0.085, 3.163, 25.77], [7.083, 0.724, 25.83], [1.834, 3.126, 23.816], [7.016, 9.487, 22.116], [1.917, 4.403, 20.266], [3.585, 5.974, 25.828], [5.315, 4.086, 19.958], [8.833, 8.376, 23.819], [5.336, 0.4, 24.011], [0.165, 0.237, 20.469], [3.515, 6.148, 18.36], [5.333, 5.65, 24.012], [0.067, 9.488, 22.148], [7.084, 9.786, 24.305], [8.881, 6.381, 14.333], [1.836, 7.121, 25.399], [5.339, 2.881, 21.731], [0.021, 4.246, 22.066], [7.101, 0.271, 20.374], [8.833, 0.399, 24.016], [8.655, 4.092, 20.139], [5.335, 1.871, 25.399], [3.666, 9.494, 22.114], [8.834, 1.872, 25.401], [5.333, 7.121, 25.401], [7.082, 5.974, 25.825], [1.885, 9.398, 20.173], [3.521, 0.317, 20.361], [3.555, 1.745, 21.894], [0.085, 0.724, 25.826], [1.835, 1.873, 25.399], [6.912, 6.134, 18.265], [7.133, 6.958, 21.857], [1.805, 8.167, 21.759], [7.082, 4.537, 24.3], [0.096, 1.731, 21.966], [0.085, 4.537, 24.3], [7.115, 1.699, 21.858], [1.789, 1.474, 20.148], [6.994, 4.264, 22.109], [8.884, 8.008, 21.712], [1.837, 5.651, 24.009], [10.445, 5.227, 20.159], [3.58, 8.414, 25.771], [8.833, 3.125, 23.817], [3.69, 5.419, 20.29], [9.035, 9.347, 14.579], [9.63, 8.109, 18.106], [0.831, 6.614, 18.951], [8.795, 9.338, 20.189], [6.405, 9.953, 14.906], [2.66, 1.566, 15.241], [8.953, 5.026, 12.676], [5.348, 2.348, 17.966], [7.68, 5.393, 16.064], [3.053, 3.953, 14.354], [3.37, 6.957, 21.562], [5.215, 7.628, 17.921], [3.856, 8.711, 16.413], [9.61, 6.151, 16.906], [3.055, 2.862, 11.553], [5.311, 1.454, 20.194], [3.682, 0.623, 18.29], [4.856, 8.182, 14.319], [9.676, 7.184, 11.884], [9.115, 2.051, 17.787], [3.316, 3.593, 16.976], [7.63, 3.919, 14.242], [8.956, 1.417, 20.108], [0.217, 6.944, 21.638], [1.4, 5.432, 17.131], [10.423, 3.711, 14.168], [8.848, 6.656, 20.03], [1.961, 10.268, 16.786], [0.398, 1.697, 14.275], [1.262, 9.995, 14.593], [0.218, 7.998, 14.056], [0.093, 4.045, 18.329], [7.057, 0.909, 18.395], [6.758, 1.798, 13.8], [1.488, 6.04, 14.759], [7.314, 3.415, 17.334]]}, "structure_after_r2SCAN": {"cell_angstrom": [10.5, 10.5, 31.0], "elements": "Si O O O O O O O O O Si Si O Si O O O O O Si O O Si Si Si O O Si O O O O O Si Si Si Si O O O Si O Si O O Si O Si O O O O O O O Si Si O O Si O Si Si O O Si O O O O O Si Hf Hf O Hf Hf O O O Hf O Hf O O O O O O O O O O O Hf Hf O O O O O O O O O O O Hf O O O Hf O Hf Hf O Hf O O Hf O Hf Hf O O Hf O O Hf O O Hf Hf O Hf O O O Hf O Hf O O Hf O Th O O O O Th Th Th O O Th O O O O O Th O Th O O O O Th O O Th Th O Th O O Th O O", "tags": "010010000000111110100001100110100011110101010110101010110010011000011110111212122212222222211122112221121221121212111212122211122111212111121221111111111111111111111111111111111111", "positions_angstrom": [[1.001, 0.464, 6.168], [0.566, 8.968, 9.861], [0.733, 9.462, 5.541], [10.414, 1.648, 5.826], [5.785, 7.038, 15.543], [9.079, 9.995, 8.505], [3.467, 5.588, 7.38], [7.79, 6.24, 5.18], [2.524, 7.428, 5.555], [0.857, 7.606, 7.493], [3.625, 1.691, 6.631], [9.263, 5.832, 5.762], [0.301, 3.34, 10.907], [7.562, 9.88, 15.675], [9.327, 1.74, 12.399], [5.044, 4.483, 10.518], [5.548, 8.413, 12.184], [1.061, 4.887, 7.729], [5.17, 2.713, 15.3], [0.24, 6.236, 8.122], [2.949, 3.075, 7.118], [9.174, 3.035, 7.859], [0.988, 7.881, 5.89], [6.296, 5.522, 10.392], [1.857, 3.899, 10.965], [4.939, 6.402, 5.232], [7.831, 2.153, 5.802], [2.509, 5.416, 13.487], [0.366, 6.416, 9.747], [4.55, 7.909, 7.312], [4.884, 2.026, 9.887], [6.599, 3.22, 7.859], [0.977, 0.293, 7.774], [2.572, 4.368, 7.992], [9.704, 2.048, 10.868], [0.086, 10.245, 9.03], [0.492, 7.684, 10.87], [7.382, 9.13, 10.366], [10.41, 6.859, 5.17], [8.054, 0.961, 15.646], [3.802, 6.824, 6.347], [8.313, 2.463, 10.138], [9.294, 2.764, 6.236], [7.605, 4.798, 9.588], [5.089, 1.95, 5.964], [6.069, 9.583, 11.24], [2.565, 4.268, 9.577], [7.906, 3.385, 8.836], [1.796, 5.106, 12.036], [3.947, 0.714, 7.865], [6.497, 0.373, 12.076], [9.305, 6.053, 7.387], [0.062, 0.936, 10.127], [6.349, 5.993, 7.342], [3.864, 6.219, 13.392], [4.571, 3.032, 11.107], [7.565, 9.588, 8.836], [6.233, 4.165, 5.405], [1.541, 7.94, 12.077], [6.339, 5.727, 5.735], [6.504, 0.295, 8.61], [4.987, 0.616, 9.12], [3.557, 2.992, 15.279], [2.498, 0.951, 5.72], [7.126, 8.416, 7.816], [6.422, 2.822, 6.272], [9.533, 4.225, 5.51], [6.966, 5.804, 11.806], [5.776, 6.85, 9.584], [5.299, 2.771, 12.486], [4.798, 9.923, 10.206], [5.906, 7.376, 8.047], [1.805, 3.007, 21.3], [8.833, 2.943, 21.344], [5.363, 9.478, 19.667], [8.818, 7.226, 25.012], [5.338, 8.275, 21.316], [1.814, 8.481, 23.427], [5.328, 6.824, 19.846], [1.817, 0.506, 23.622], [3.567, 9.893, 23.911], [5.316, 8.481, 23.429], [7.088, 5.673, 19.906], [0.07, 6.077, 25.435], [3.566, 3.27, 25.382], [8.817, 5.754, 23.625], [0.067, 8.516, 25.384], [5.315, 3.23, 23.426], [7.063, 3.269, 25.381], [7.066, 8.519, 25.387], [3.568, 0.83, 25.436], [0.358, 1.858, 16.01], [0.858, 8.296, 16.32], [7.278, 9.175, 17.136], [3.567, 4.642, 23.911], [0.067, 9.891, 23.913], [-0.037, 10.527, 18.002], [3.703, 4.386, 21.754], [0.067, 3.268, 25.38], [7.066, 0.829, 25.44], [1.817, 3.231, 23.426], [7.007, 9.596, 21.753], [1.89, 4.558, 19.906], [3.568, 6.079, 25.438], [5.293, 4.183, 19.579], [8.816, 8.481, 23.429], [5.319, 0.505, 23.621], [0.153, 0.351, 20.091], [3.432, 6.255, 18.039], [5.316, 5.756, 23.622], [0.063, 9.608, 21.77], [7.066, 9.892, 23.915], [8.866, 6.433, 14.059], [1.818, 7.226, 25.009], [5.331, 2.991, 21.358], [-0.008, 4.366, 21.692], [7.106, 0.386, 20.017], [8.816, 0.505, 23.626], [8.619, 4.206, 19.764], [5.317, 1.976, 25.009], [3.634, 9.614, 21.748], [8.817, 1.977, 25.011], [5.316, 7.226, 25.011], [7.065, 6.08, 25.435], [1.875, 9.519, 19.773], [3.511, 0.437, 20.005], [3.517, 1.874, 21.526], [0.067, 0.829, 25.436], [1.818, 1.978, 25.009], [6.851, 6.249, 17.908], [7.11, 7.074, 21.482], [1.773, 8.281, 21.363], [7.065, 4.642, 23.911], [0.102, 1.843, 21.605], [0.068, 4.642, 23.91], [7.122, 1.812, 21.495], [1.766, 1.606, 19.751], [6.969, 4.376, 21.734], [8.858, 8.122, 21.321], [1.82, 5.756, 23.619], [10.398, 5.361, 19.793], [3.563, 8.52, 25.381], [8.816, 3.231, 23.427], [3.682, 5.536, 19.942], [8.866, 9.026, 15.224], [9.492, 8.208, 17.659], [0.749, 6.78, 18.609], [8.795, 9.464, 19.816], [6.238, 9.892, 14.752], [2.864, 1.541, 15.053], [8.988, 5.099, 12.383], [5.383, 2.486, 17.678], [7.553, 5.5, 15.693], [2.785, 3.927, 14.167], [3.335, 7.078, 21.2], [5.207, 7.875, 17.625], [3.699, 8.816, 16.138], [9.489, 6.276, 16.592], [2.934, 2.809, 11.499], [5.293, 1.549, 19.88], [3.703, 0.73, 17.959], [4.593, 8.207, 14.046], [9.681, 7.365, 11.787], [9.168, 2.22, 17.438], [3.277, 3.674, 16.732], [7.636, 3.97, 13.918], [8.989, 1.546, 19.761], [0.19, 7.066, 21.27], [1.439, 5.568, 16.88], [10.395, 3.904, 13.832], [8.809, 6.78, 19.659], [1.91, 10.389, 16.534], [0.778, 1.996, 13.859], [1.077, 10.158, 14.336], [0.093, 8.092, 14.01], [0.091, 4.172, 18.008], [7.088, 1.162, 18.145], [6.852, 1.829, 13.685], [1.519, 6.219, 14.512], [7.365, 3.55, 16.966]]}, "run_times": ["melt and quench of 2 cells with the learned potential PET-MAD, 64 runs (180 atoms): 2,198 to 5,347 s each on 4 vCPUs (AMD EPYC, Intel Xeon).", "r²SCAN relaxation, 127 runs (180 atoms): 214 to 1,680 s each on 16 vCPUs (AMD EPYC, Intel Xeon).", "HSE06 single point, 4 runs (180 atoms): 546 to 1,137 s each on 16 vCPUs (AMD EPYC, Intel Xeon)."]}